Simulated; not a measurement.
{"formula": "MnPd4", "space_group": "I4/m", "property": "plasma frequency and Fermi velocity", "method": {"name": "r²SCAN", "program": "The DFT code and BoltzTraP2 26.3.1", "known_error": "In our tests on 28 metals, its plasma frequencies missed the measured ones by 13% in the median and were mostly too high, most of all in the magnets Fe and FeSn, at 1.7 and 2.6 times the measured."}, "notes": ["BoltzTraP2 interpolated the bands from 10848 irreducible k-points. The sums over the Fermi surface are at 300 K, without spin–orbit coupling. The plasma frequency is Drude's, unscreened. All electrons are taken to have one mean free path λ, which isn't calculated. Correlations that make electrons heavier are left out.", "These are the figures of the magnetic order that is given, and can change much with that order.", "The remaining notes are on the crystal's structure and ground state.", "A non-collinear magnetic order, of which none was calculated, may be lower.", "r²SCAN can give a metal moments that are too large, or that the real one lacks, and can choose the wrong order."], "values": {"plasma_frequency_eV": 3.12, "rms_fermi_velocity_1e5_m_per_s": 2.31, "resistivity_times_mean_free_path_1e-16_ohm_m2": 15.7, "lowest_plasma_frequency_eV": 3.06, "highest_plasma_frequency_eV": 3.15, "resistivity_times_mean_free_path_along_best_axis_1e-16_ohm_m2": 15.5, "resistivity_times_mean_free_path_along_worst_axis_1e-16_ohm_m2": 16.2}, "structure": {"cell": {"a": 6.155, "c": 3.932}, "sites": [["Mn", "2a", 0, 0, 0], ["Pd", "8h", 0.2009, 0.3988, 0]], "relaxed_in": "r²SCAN", "starting_structure": "a calculated one, made by putting other elements into a structure from the Materials Project or the Crystallography Open Database and relaxing it with the learned potential PET-OMat"}, "ground_state": {"method": "r²SCAN", "program": "dft", "energy_above_hull_meV_per_atom": 9, "magnetic_order": "antiferromagnetic"}, "notes_on_the_results": {"notes": ["The plasma frequency is 3.15 eV in the ab plane and 3.06 along c, with a root mean square of 3.12.", "The resistivity times λ is 15.5 × 10⁻¹⁶ Ω m² in the ab plane and 16.2 along c, with a harmonic mean of 15.7."]}, "run_times": {"this_property": ["r²SCAN single point with band energies, 47 runs (10 atoms, 576 k-points, spin-polarised): from 31 s (bands at 263 k-points) to 75 s (bands at 434 k-points) on 16 vCPUs, summing to 43 min.", "BoltzTraP2, band interpolation and Boltzmann transport, 4 runs (10 atoms, 16 bands): from 7 s (80 irreducible k-points) to 15 s (1,368 irreducible k-points) on 4 vCPUs (AMD EPYC), summing to 38 s.", "BoltzTraP2, band interpolation and Boltzmann transport, 2 runs (10 atoms, 16 bands): 51 s (3,859 irreducible k-points) and 8.3 min (10,848 irreducible k-points) on 32 vCPUs (AMD EPYC).", "Together these used 16 vCPU-hours."]}}